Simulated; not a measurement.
{"formula": "SrYSi4N7", "space_group": "P6_3mc", "property": "lattice thermal conductivity", "of": {"temperature_K": 300}, "method": {"name": "harmonic phonons by finite displacements in r²SCAN", "program": "Our DFT code for the forces and phonopy 4.13 for the interpolation, with our own scripts for the force constants and sums", "known_error": "In our tests of r²SCAN, 11 of 136 crystals with a measured structure had an imaginary mode, and in 7 crystals whose lowest mode was at 20i to 73i cm⁻¹, VASP's lay within 9 cm⁻¹ of it."}, "notes": ["The remaining notes are on the crystal's structure and ground state.", "The gap in r²SCAN is typically 20 to 30% too narrow, by our tests."], "caution": "Some of these results are doubtful; see the notes after them.", "values": {"conductivity_W_per_m_K": null}, "structure": {"cell": {"a": 6.017, "c": 9.812}, "sites": [["Sr", "2b", "1/3", "2/3", 0], ["Y", "2b", "1/3", "2/3", 0.3696], ["Si", "2a", 0, 0, 0.4463], ["Si", "6c", 0.1738, 0.8262, 0.6791], ["N", "2a", 0, 0, 0.2556], ["N", "6c", 0.1527, 0.8473, 0.5065], ["N", "6c", 0.4882, 0.5118, 0.7309]], "relaxed_in": "r²SCAN", "starting_structure": "a calculated one from the Materials Project"}, "ground_state": {"method": "r²SCAN", "program": "our DFT code", "energy_above_hull_meV_per_atom": 0, "magnetic_order": "none"}, "notes_on_the_results": {"notes": ["No conductivity was calculated, since the Boltzmann equation needs every phonon to be real.", "There are imaginary modes at 1 of the 4 wavevectors that were calculated. The lowest calculated mode is 56i cm⁻¹ at Γ. It has 85% of its kinetic energy on N and 15% on Si, and moves the atoms mostly perpendicular to c. N moves furthest. So the crystal would distort at 0 K, unless zero-point motion prevents it. Heat can make such a structure stable, which harmonic phonons can't show."]}, "run_times": {"this_property": ["Our DFT code, r²SCAN single point (26 atoms, 144 k-points): 30 s on 4 vCPUs (AMD EPYC).", "Our DFT code, r²SCAN single point, 78 runs: from 18 s (26 atoms, 144 k-points) to 97 s (52 atoms, 72 k-points) on 16 vCPUs, summing to 60 min.", "Our DFT code, r²SCAN DFPT permittivity and Born charges with their ground state (26 atoms, 48 k-points, further k-points of its own for the field's response): 23 s on 16 vCPUs (AMD EPYC).", "phonopy, phonon spectrum and thermal properties from given force constants (26 atoms): 7 s on 4 vCPUs (AMD EPYC).", "phonopy, phonon density of states from given force constants (26 atoms): 3 s on 4 vCPUs (AMD EPYC).", "Together these used 16 vCPU-hours."]}}